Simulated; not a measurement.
{"formula": "TlPbBiCl6", "space_group": "P-31c", "property": "orbital make-up of the electronic states", "method": {"name": "r²SCAN+rVV10, with Löwdin's projections of the states", "program": "our DFT code", "known_error": "In our tests on 61 crystals, our DFT code and VASP agreed within 0.05 eV on a centre and 1 point on a share nine times in ten, but another choice of orbitals often changes a share by 10 to 60% of itself, and typically moves a centre by 0.1 eV, or by 0.3 for an early metal's d and 0.7 for a metal's p."}, "notes": ["Our DFT code projects the states on free atoms' orbitals, made orthogonal by Löwdin's method, and our own script averages over energy, so counts and shares are approximate.", "A shell's centre is the mean energy of the middle 80% of its filled states, over all its element's atoms, and its marks are the means around their 10% and 90% points. Its count includes its share of the bonds, so a formally empty shell has one too.", "Energies are from the valence-band top, and states are counted down to −17 eV. A shell may have gaps between its marks, so its centre is a mean and needn't be a level. Weight in a distant band can pull a mark far out, and the centre too.", "The shares of the highest filled and the lowest empty state are means over any states that are degenerate with them. Those within 0.3 eV can differ, since a flatter band nearby can outweigh that state.", "The rest of the states lies in shells that aren't named, such as most elements' outer s, or in no orbital, as between the atoms.", "These states are calculated without spin–orbit coupling, which would split Bi 6p, Pb 6p and Tl 6p.", "The remaining notes are on the crystal's structure and ground state.", "Without spin–orbit coupling, the gap in r²SCAN+rVV10 of a compound of Pb, Bi or Po can be far wider than the real one, as it is in PbTe and Bi₂Te₃.", "With spin–orbit coupling a gap in r²SCAN+rVV10 is usually too narrow, so it needn't be nearer the real one than the gap without."], "structure": {"cell": {"a": 7.323, "c": 12.894}, "sites": [["Tl", "2b", 0, 0, 0], ["Pb", "2c", "1/3", "2/3", 0.25], ["Bi", "2d", "2/3", "1/3", 0.25], ["Cl", "12i", 0.018, 0.3763, 0.6281]], "relaxed_in": "r²SCAN+rVV10", "starting_structure": "a calculated one from the Alexandria database"}, "values": {"filled_shells": {"Tl 6s": {"electrons_per_atom": 2.0, "centre_eV": -3.11, "lower_mark_eV": -4.7, "upper_mark_eV": -0.5}, "Tl 6p": {"electrons_per_atom": 0.7, "centre_eV": null, "lower_mark_eV": null, "upper_mark_eV": -1.7}, "Pb 6s": {"electrons_per_atom": 2.0, "centre_eV": -6.21, "lower_mark_eV": -7.8, "upper_mark_eV": -0.7}, "Pb 6p": {"electrons_per_atom": 1.2, "centre_eV": null, "lower_mark_eV": null, "upper_mark_eV": -2.3}, "Bi 6s": {"electrons_per_atom": 2.0, "centre_eV": -9.33, "lower_mark_eV": -13.2, "upper_mark_eV": -1.9}, "Bi 6p": {"electrons_per_atom": 1.8, "centre_eV": null, "lower_mark_eV": null, "upper_mark_eV": -3.1}, "Cl 3p": {"electrons_per_atom": 5.5, "centre_eV": -2.19, "lower_mark_eV": -3.9, "upper_mark_eV": -1.0}}, "shares_within_0.3_eV_of_the_valence_band_top_percent": {"Cl 3p": 64, "Tl 6s": 24, "Pb 6s": 5, "Bi 6s": 4, "the rest": 1}, "shares_within_0.3_eV_of_the_conduction_band_bottom_percent": {"Bi 6p": 40, "Pb 6p": 25, "Tl 6p": 13, "Cl 3p": 10, "the rest": 12}, "shares_of_the_highest_filled_state_percent": {"Cl 3p": 65, "Tl 6s": 25, "Pb 6s": 5, "Bi 6s": 5, "the rest": 1}, "shares_of_the_lowest_empty_state_percent": {"Bi 6p": 36, "Pb 6p": 29, "Tl 6p": 16, "Cl 3p": 6, "the rest": 12}}, "ground_state": {"method": "r²SCAN+rVV10", "program": "our DFT code", "energy_above_hull_meV_per_atom": 60, "magnetic_order": "none"}, "notes_on_the_results": {"notes": ["Part of Tl 6p lies far down, among the s bands, which pull its lower mark down to −14.7 eV, and can pull its centre too, which comes out at −5.19 eV, so neither is given as a value.", "Part of Pb 6p lies far down, among the s bands, which pull its lower mark down to −14.6 eV, and can pull its centre too, which comes out at −4.67 eV, so neither is given as a value.", "Part of Bi 6p lies far down, among the s bands, which pull its lower mark down to −14.6 eV, and can pull its centre too, which comes out at −5.03 eV, so neither is given as a value."]}, "run_times": {"this_property": ["Our DFT code, r²SCAN+rVV10 single point with density of states (18 atoms, 48 k-points, 405-point k-mesh for the density of states): 40 s on 16 vCPUs (Intel Xeon)."]}}